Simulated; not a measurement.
{"formula": "K4MnNp3Te8", "space_group": "R-3m", "property": "orbital make-up of the electronic states", "method": {"name": "r²SCAN+rVV10, with Löwdin's projections of the states", "program": "our DFT code", "known_error": "In our tests on 61 crystals, our DFT code and VASP agreed within 0.05 eV on a centre and 1 point on a share nine times in ten, but another choice of orbitals often changes a share by 10 to 60% of itself, and typically moves a centre by 0.1 eV, or by 0.3 for an early metal's d and 0.7 for a metal's p."}, "notes": ["Our DFT code projects the states on free atoms' orbitals, made orthogonal by Löwdin's method, and our own script averages over energy, so counts and shares are approximate.", "A shell's centre is the mean energy of the middle 80% of its filled states, over all its element's atoms, and its marks are the means around their 10% and 90% points. Its count includes its share of the bonds, so a formally empty shell has one too.", "Energies are from the Fermi level, and states are counted down to −12 eV, or −17 for K 3p, Np 6d, Te 5s and Te 5p. A shell may have gaps between its marks, so its centre is a mean and needn't be a level. Weight in a distant band can pull a mark far out, and the centre too.", "In reality the 5f states of Np are much changed by spin–orbit coupling and by correlation, which are left out, so their figures are only a rough guide.", "Densities of states are of both spins, and are converged to about 5%, except beside narrow peaks and in dips. Those at the Fermi level are averaged over about 0.1 eV, so beside a steep edge they take in its tail.", "The empty d shell of K isn't projected on, though those of Ca, Sr and Ba are. So the other atoms' figures take in part of that weight, and can read up to about a fifth higher than they would beside one of those three.", "The rest of the states lies in shells that aren't named, such as most elements' outer s, or in no orbital, as between the atoms. Most metals' empty p shells aren't projected on, so their neighbours' counts and shares take in part of that weight.", "The d shell of Np is wide enough to take in part of the neighbours' states, so its weight in the filled states and at the Fermi level can be too high.", "These states are calculated without spin–orbit coupling, which would split Te 5p.", "The remaining notes are on the crystal's structure and ground state.", "A partly filled 5f shell has several states in r²SCAN, and a calculation can end in one that is up to 0.1 eV per atom above the lowest, with another gap and another ranking of the magnetic orders. In our tests, r²SCAN's volumes for metals with moments on uranium, plutonium or americium ran from 6% too small to 15% too large.", "The ground state's moments on neptunium are the spins alone, without the orbital moments that spin–orbit coupling brings. The real moments on neptunium, and their order, may be quite different, and in many such metals they vanish.", "r²SCAN+rVV10 can give a metal moments that are too large, or that the real one lacks, and can choose the wrong order."], "caution": "The crystal's structure or ground state is in some doubt; see the notes after the results.", "structure": {"cell": {"a": 8.984, "c": 24.213}, "sites": [["K", "3a", 0, 0, 0], ["K", "9e", 0.5, 0, 0], ["Mn", "3b", 0, 0, 0.5], ["Np", "9d", 0.5, 0, 0.5], ["Te", "6c", 0, 0, 0.239], ["Te", "18h", 0.1608, 0.8392, 0.569]], "relaxed_in": "r²SCAN+rVV10", "starting_structure": "a calculated one from the Alexandria database"}, "values": {"filled_shells": {"K 3p": {"electrons_per_atom": 6.0, "centre_eV": -14.19, "lower_mark_eV": -14.3, "upper_mark_eV": -14.1}, "Mn 3d": {"electrons_per_atom": 5.3, "centre_eV": -3.37, "lower_mark_eV": -3.8, "upper_mark_eV": -1.7}, "Np 6d": {"electrons_per_atom": 2.1, "centre_eV": null, "lower_mark_eV": null, "upper_mark_eV": -1.3}, "Np 5f": {"electrons_per_atom": 4.1, "centre_eV": -0.88, "lower_mark_eV": -1.7, "upper_mark_eV": -0.4}, "Te 5s": {"electrons_per_atom": 1.7, "centre_eV": -10.48, "lower_mark_eV": -10.9, "upper_mark_eV": -9.8}, "Te 5p": {"electrons_per_atom": 4.7, "centre_eV": -2.08, "lower_mark_eV": -3.4, "upper_mark_eV": -1.0}}, "states_at_the_fermi_level_per_eV_per_atom": 0.15, "mean_states_per_eV_per_atom_in_ranges_from_the_fermi_level": {"−1.5 to 0 eV": 0.92, "−0.3 to 0 eV": 0.43, "0 to 0.3 eV": 0.16, "0 to 1.5 eV": 0.39}, "shares_at_the_fermi_level_percent": {"Np 5f": 44, "Te 5p": 44, "Np 6d": 7, "Mn 3d": 2, "Te 5s": 1, "the rest": 3}, "states_at_the_fermi_level_per_eV_per_atom_of_its_element": {"Mn 3d": 0.047, "Np 6d": 0.054, "Np 5f": 0.34, "Te 5s": 0.002, "Te 5p": 0.13}}, "ground_state": {"method": "r²SCAN+rVV10", "program": "our DFT code", "energy_above_hull_meV_per_atom": 0, "magnetic_order": "ferromagnetic", "kind_of_order_is_decided_in_this_method": false}, "notes_on_the_results": {"notes": ["Part of Np 6d lies far down, among the s bands, which pull its lower mark down to −10.5 eV, and can pull its centre too, which comes out at −3.24 eV, so neither is given as a value.", "Within 1.5 eV of the Fermi level the density of states, per eV and atom and averaged over about 0.1 eV, is highest (2.03) at +1.30 eV. It stays above half of that from +1.18 to +1.43 eV. Unaveraged, it is under 0.002, as in a gap or a very light band, from about +0.52 to +1.02 eV.", "The remaining notes are on the crystal's structure and ground state.", "The magnetic order is undecided, since the lowest states are too close to rank with confidence.", "The ground state's Fermi level lies about 0.5 eV below a gap of about 0.5 eV, with 1 hole between them for every 16 atoms. DFT can miss strong correlation in the 5f bands of neptunium, so the real states at the Fermi level may be quite different.", "Spin–orbit coupling takes the ground state's density of states at the Fermi level from 0.15 to 0.23 per eV per atom."]}, "run_times": {"this_property": ["Our DFT code, r²SCAN+rVV10 single point with density of states (16 atoms, 5×5×5 k-mesh, 9×9×9 k-mesh for the density of states, spin-polarised): 3.8 min on 16 vCPUs (Intel Xeon)."]}}